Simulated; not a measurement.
{"formula": "ScHfN", "space_group": "P3m1", "property": "magnetic moments under pressure", "method": {"name": "r²SCAN, from cells of slightly less and more volume with the shape and atoms relaxed, at 0 K", "program": "dft", "known_error": "In our tests of r²SCAN on three strongly magnetic metals, the net moment's fall with pressure was within 12% of the measured one in two of them, but three times too small in YFe₂, and in 29 crystals whose d ln m/d ln V was 1 or more, another meta-GGA found no magnetic order in half, and typically differed by a factor of two in the rest."}, "notes": ["The values leave out spin–orbit coupling.", "The remaining notes are on the crystal's structure and ground state.", "r²SCAN can give a metal moments that are too large, or that the real one lacks, and can choose the wrong order."], "caution": "The crystal's structure or ground state is in some doubt; see the notes after the results.", "structure": {"cell": {"a": 3.215, "c": 5.27}, "sites": [["Sc", "1a", 0, 0, 0], ["Hf", "1b", "1/3", "2/3", 0.471], ["N", "1c", "2/3", "1/3", 0.235]], "relaxed_in": "r²SCAN", "starting_structure": "a calculated one from the Alexandria database"}, "values": {"log_moment_slope_with_log_volume": -0.69, "hydrostatic_bulk_modulus_GPa": 139}, "ground_state": {"method": "r²SCAN", "program": "dft", "energy_above_hull_meV_per_atom": 109, "magnetic_order": "ferromagnetic", "kind_of_order_is_decided_in_this_method": false}, "notes_on_the_results": {"notes": ["With 2% less and more volume (steps of 0.02 in ln V), and the shape and atoms relaxed, in the same magnetic order, the pressure changes by +2.89 and −2.66 GPa, which is a bulk modulus of 139 GPa. Each 1% of volume changes a by 0.32% and c by 0.37%.", "The integral of the spin density's size, which is 0.20 μB per atom, changes by +1.41% when squeezed and by −1.35% when stretched, so d ln m/d ln V is −0.69. The net moment changes by −0.001 and +0.002 μB per formula unit.", "The remaining notes are on the crystal's structure and ground state.", "The magnetic order is undecided, since a rougher run with opposed spins, which are slight within the atomic spheres, ended near or below parallel spins and wasn't followed up."]}, "run_times": {"this_property": ["r²SCAN relaxation in a fixed cell, 5 runs (3 atoms, 5,616 k-points, spin-polarised): from 19 s (1 step) to 42 s (4 steps) on 16 vCPUs (AMD EPYC), summing to 2.4 min."]}}